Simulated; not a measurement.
{"formula": "V3CP", "space_group": "Cmcm", "property": "surface energy and work function", "of": {"face": "(0 0 1)", "terminations": ["V, with C at 0.41 Å beneath it as cut", "VP, with V at 1.46 Å beneath it as cut"]}, "method": {"name": "r²SCAN on a slab", "program": "dft", "known_error": "In our r²SCAN tests, work functions were 0.2 eV too low on average and up to 0.7 (37 faces of 16 crystals), and five elements' mean surface energies within 21% of measurement; compounds' are untested."}, "notes": ["The surface stress is rough: in our test on one face of a metal, it went from 0.8 to 1.9 N/m with the mesh and the thickness.", "The cut breaks 40.1 V–V (2.84 to 3.24 Å), 20.1 V–P (2.42 to 2.52 Å) and 6.7 V–C (1.97 Å) bonds per nm², for the two new faces together.", "The slab's two sides differ, so its energy and stress are their means, and any pair of numbers is in the order of the terminations.", "The slab is bare and stoichiometric. A learned potential (PET-OMat) chose its cut and starting positions, from which r²SCAN relaxed it, with its middle held. A reconstruction may have been missed, and no other thickness was tried."], "structure": {"cell": {"a": 3.108, "b": 9.623, "c": 7.479}, "sites": [["V", "4c", 0, 0.0641, 0.25], ["V", "8f", 0, 0.3648, 0.0551], ["C", "4a", 0, 0, 0], ["P", "4c", 0, 0.746, 0.25]], "relaxed_in": "r²SCAN", "starting_structure": "a calculated one from the Materials Project", "slab": {"atoms": 20, "thickness_A": 15.0, "surface_cell": {"a": 3.11, "b": 5.06, "gamma": 72.1}}}, "values": {"mean_surface_energy_J_per_m2": 2.48, "work_function_eV": [4.01, 3.83], "mean_tensile_surface_stress_averaged_over_directions_N_per_m": 3.8, "outer_atoms_move_out_from_slab_middle_A": [{"V": -0.18}, {"V": -0.11, "P": 0.05}]}, "ground_state": {"method": "r²SCAN", "program": "dft", "energy_above_hull_meV_per_atom": 11, "magnetic_order": "none"}, "run_times": {"this_property": ["The learned potential PET-OMat, first guess at the structure, which DFT may not use (10 atoms): 9 s on 4 vCPUs (AMD EPYC).", "The learned potential PET-OMat, screening and relaxations of candidate slabs, 3 runs (at most 112 atoms): from 27 s (1 face) to 6.0 min (13 faces) on 16 vCPUs, summing to 7.2 min.", "r²SCAN relaxation in a fixed cell, 3 runs (cell with vacuum): from 32 s (50 atoms, 30 k-points, 6 steps) to 54 s (70 atoms, 20 k-points, 6 steps) on 16 vCPUs, summing to 2.3 min.", "r²SCAN single point, 2 runs: 97 s (10 atoms, 2,160 k-points) and 5.0 min (50 atoms, 72 k-points, cell with vacuum) on 4 vCPUs (Intel Xeon).", "r²SCAN single point, 4 runs: from 19 s (10 atoms, 1,782 k-points) to 80 s (70 atoms, 48 k-points, cell with vacuum) on 16 vCPUs (Intel Xeon), summing to 3.6 min.", "Together these used 4.0 vCPU-hours.", "These runs were for 3 cuts of its faces together."]}}